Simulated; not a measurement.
{"material": "amorphous Al₀.₇Ta₀.₃O₁.₅₄N₀.₁₇ on 4H-SiC", "family": "amorphous insulators on GaN and silicon carbide", "design": {"channel": "4H-SiC", "host": "Al", "guest": "Ta", "share": 0.3, "nitrogen": 0.1}, "what": "one cell of amorphous Al₀.₇Ta₀.₃O₁.₅₄N₀.₁₇", "formula": "Al30Ta13N7O67", "method": "Quenched from the melt with the learned potential PET-MAD, which also gave the vibrations, and relaxed with its cell in r²SCAN (our DFT code). The gap with vibrations is from one snapshot, so its difference from the gap at rest is noisy. A gap is at Γ. It passes over one filled level for every 20 anions, and up to as many empty ones that are spread over fewer than ten atoms. The number of empty levels that are passed over is 2 in r²SCAN, 1 in HSE06, and in dielectric-dependent PBE0 0 at rest and 1 in the snapshot. So those four gaps may not all end on the same level. With no empty level passed over in each, and the same filled ones, the gaps would be 3.90, 4.92, 6.31 and 5.70 eV. Our DFT code is version 0.2.0, and VASP is version 6.6.1, in our patched build r10. PET-MAD gives forces in two ways, as the gradient of its energy and by a quicker direct prediction, which needn't agree with it. This cell was quenched with the gradient, and the glasses in the method's own check against measurements with the direct forces. The optical permittivity is from r²SCAN in VASP.", "check_against_measurements": {"summary": "Barriers for holes were compared with 18 photoemission values from three groups, mostly of simple oxides on GaN. A change of insulator within one group's values was 0.63 eV off, against 1.03 eV for predicting no change, but among the metal oxides alone it was hardly better than predicting no change. Barriers for electrons failed the same check (1.6 eV off, no better than no change), and oxynitrides, the interface's own dipole and the other properties are unchecked.", "properties": {"barrier for holes": {"bar": "missed, with an error in a change of 0.63 eV, where 0.5 was allowed and predicting no change gives 1.03", "least_change_taken_as_resolved": "0.65 eV"}}, "failed": {"barrier for electrons": "an error in a change of 1.63 eV, against a bar of 0.50 and 1.60 for predicting no change"}}, "known_limit": "Against 12 measured cases on GaN and SiC, ten of this method's conduction edges were within about 0.8 eV, as often high as low. MgO's was about 3 eV too low, and that of an oxide of Al and Ti 1.5 eV too high. So a change in the barrier for electrons between insulators was no better than predicting none.", "caveats": ["By our own rule, a cell is partly crystallised if its cations' strongest Bragg peak is over half a perfect crystal's. Glassy ones have 0.15 to 0.4 of it, and some lie between.", "The hybrid's gaps of these glasses can miss those of real films by about 2 eV either way. Silica's is 9.9 eV against a measured 8.9 (Afanas'ev and Stesmans, 2000), and MgO's barriers on GaN are 2.3 eV for holes and 0.1 for electrons, against a measured 1.2 and 2.8 (Supardan and colleagues, 2019)."], "quench_ps": 13.8, "partly_crystallised": false, "density_g_cm3": 4.529, "optical_permittivity_zz": 3.137, "gap_ev": {"r2scan": 4.087, "hse06": 4.978, "dielectric_dependent_pbe0": 6.309, "dielectric_dependent_pbe0_with_vibrations": 6.076}, "cations": {"Al": {"anions_around": 4.133, "median_bond_angstrom": 1.796}, "Ta": {"anions_around": 5.692, "median_bond_angstrom": 1.969}}, "largest_force_left_ev_angstrom": 0.029, "structure_from_learned_potential": {"lattice_angstrom": [[11.684, 0.0, 0.0], [0.0, 11.684, 0.0], [0.0, 0.0, 11.684]], "sites_fractional": [["Al", 0.4777, 0.1664, 0.4562], ["O", 0.073, 0.1668, 0.7245], ["Al", 0.6024, 0.8337, 0.1799], ["O", 0.9858, 0.9669, 0.8757], ["O", 0.3999, 0.2188, 0.5686], ["O", 0.8574, 0.5169, 0.7718], ["O", 0.7134, 0.3882, 0.6612], ["Al", 0.4062, 0.7339, 0.2335], ["O", 0.8189, 0.6585, 0.2434], ["Al", 0.4256, 0.5571, 0.6453], ["O", 0.7704, 0.9045, 0.5281], ["O", 0.7666, 0.1862, 0.2786], ["O", 0.9164, 0.6458, 0.993], ["N", 0.6858, 0.9445, 0.2692], ["Ta", 0.5868, 0.8013, 0.8077], ["O", 0.4776, 0.3133, 0.7812], ["O", 0.2128, 0.9455, 0.7504], ["O", 0.5115, 0.5869, 0.768], ["O", 0.9097, 0.7338, 0.6765], ["O", 0.6203, 0.3669, 0.1746], ["O", 0.3376, 0.8053, 0.3469], ["O", 0.5284, 0.1373, 0.2151], ["O", 0.3305, 0.6082, 0.2961], ["O", 0.7252, 0.8057, 0.0923], ["O", 0.7207, 0.5921, 0.6041], ["Al", 0.9635, 0.9601, 0.0185], ["Ta", 0.6096, 0.4495, 0.0377], ["O", 0.9291, 0.3049, 0.7533], ["Al", 0.7009, 0.0372, 0.9366], ["Al", 0.2191, 0.0975, 0.3422], ["Ta", 0.1929, 0.1147, 0.0636], ["O", 0.6963, 0.6722, 0.8449], ["Ta", 0.5199, 0.1984, 0.8811], ["O", 0.5694, 0.0526, 0.0071], ["O", 0.6415, 0.5129, 0.3756], ["O", 0.6647, 0.426, 0.8861], ["Al", 0.6575, 0.9317, 0.4335], ["Al", 0.5379, 0.7543, 0.5279], ["O", 0.5041, 0.4419, 0.5837], ["O", 0.4706, 0.5208, 0.0205], ["O", 0.0764, 0.5809, 0.7903], ["Al", 0.4988, 0.2795, 0.1738], ["Al", 0.9582, 0.6477, 0.3207], ["O", 0.3051, 0.9253, 0.9601], ["Ta", 0.8825, 0.3962, 0.6339], ["O", 0.9906, 0.5088, 0.3546], ["N", 0.8057, 0.3556, 0.4758], ["O", 0.6828, 0.9139, 0.8541], ["Al", 0.7953, 0.9247, 0.1595], ["N", 0.4075, 0.6711, 0.5441], ["Al", 0.8067, 0.672, 0.0875], ["O", 0.5129, 0.8899, 0.4682], ["O", 0.4828, 0.7442, 0.9406], ["Al", 0.4697, 0.0324, 0.1152], ["Al", 0.6814, 0.6422, 0.3161], ["Al", 0.1657, 0.8786, 0.6207], ["Ta", 0.6925, 0.5353, 0.7626], ["Al", 0.0316, 0.6466, 0.657], ["Al", 0.3775, 0.8184, 0.0266], ["N", 0.0888, 0.7216, 0.2558], ["O", 0.348, 0.1156, 0.0846], ["Al", 0.3452, 0.962, 0.8216], ["Al", 0.6496, 0.0988, 0.2926], ["Al", 0.1965, 0.6319, 0.1861], ["O", 0.7018, 0.5681, 0.0763], ["O", 0.5598, 0.7004, 0.24], ["O", 0.6059, 0.0797, 0.4364], ["O", 0.6248, 0.78, 0.6502], ["O", 0.9235, 0.1177, 0.4533], ["O", 0.9384, 0.887, 0.1582], ["O", 0.9741, 0.296, 0.2563], ["N", 0.1474, 0.7252, 0.5885], ["O", 0.1725, 0.1404, 0.4785], ["O", 0.3057, 0.7137, 0.112], ["O", 0.1038, 0.2618, 0.0485], ["O", 0.6735, 0.1586, 0.8514], ["O", 0.3111, 0.4617, 0.6775], ["Al", 0.4082, 0.3369, 0.6526], ["O", 0.1555, 0.9683, 0.312], ["Ta", 0.282, 0.4464, 0.3088], ["Ta", 0.045, 0.1376, 0.5625], ["Ta", 0.7983, 0.7485, 0.5624], ["O", 0.3691, 0.074, 0.3806], ["O", 0.4091, 0.0973, 0.8319], ["O", 0.391, 0.3411, 0.2567], ["Ta", 0.0596, 0.2845, 0.8717], ["O", 0.2942, 0.5994, 0.8695], ["O", 0.6612, 0.7353, 0.4356], ["O", 0.0501, 0.9813, 0.6206], ["O", 0.4994, 0.2852, 0.0192], ["O", 0.4514, 0.8747, 0.7629], ["O", 0.8175, 0.0179, 0.0369], ["O", 0.1022, 0.9828, 0.0902], ["O", 0.182, 0.184, 0.2217], ["O", 0.1499, 0.1257, 0.9053], ["Al", 0.0755, 0.4486, 0.4586], ["Al", 0.0805, 0.8767, 0.2247], ["O", 0.9864, 0.4101, 0.9374], ["O", 0.897, 0.7123, 0.4461], ["Ta", 0.2635, 0.6998, 0.4689], ["N", 0.186, 0.4702, 0.1814], ["Al", 0.9578, 0.5505, 0.8883], ["O", 0.9979, 0.5119, 0.5878], ["Al", 0.3741, 0.9286, 0.4248], ["Al", 0.0902, 0.0263, 0.7903], ["Ta", 0.8765, 0.2507, 0.3703], ["Al", 0.108, 0.325, 0.1971], ["N", 0.4586, 0.88, 0.1497], ["O", 0.1682, 0.3502, 0.3729], ["O", 0.2088, 0.5391, 0.456], ["O", 0.5648, 0.2894, 0.4198], ["Al", 0.4338, 0.6046, 0.9033], ["O", 0.2782, 0.8863, 0.5269], ["O", 0.011, 0.3087, 0.5352], ["Ta", 0.6435, 0.4062, 0.49], ["Al", 0.2138, 0.509, 0.7907], ["O", 0.1811, 0.3645, 0.8252]]}, "structure_after_r2scan": {"lattice_angstrom": [[11.618, 0.099, 0.061], [0.099, 11.774, -0.143], [0.061, -0.143, 11.614]], "sites_fractional": [["Al", 0.4759, 0.1691, 0.4527], ["O", 0.0812, 0.1725, 0.7247], ["Al", 0.6014, 0.833, 0.185], ["O", 0.9807, 0.984, 0.8757], ["O", 0.3936, 0.2247, 0.5631], ["O", 0.8556, 0.5157, 0.7727], ["O", 0.712, 0.3883, 0.6587], ["Al", 0.4057, 0.7331, 0.2321], ["O", 0.8179, 0.6589, 0.2432], ["Al", 0.423, 0.5583, 0.646], ["O", 0.7649, 0.9014, 0.5341], ["O", 0.7725, 0.1781, 0.2799], ["O", 0.9152, 0.6439, 0.9929], ["N", 0.6856, 0.9417, 0.2744], ["Ta", 0.5866, 0.8015, 0.812], ["O", 0.4788, 0.3109, 0.7779], ["O", 0.2107, 0.9411, 0.756], ["O", 0.5083, 0.5841, 0.7702], ["O", 0.9065, 0.732, 0.6796], ["O", 0.6231, 0.3635, 0.1713], ["O", 0.3413, 0.803, 0.3509], ["O", 0.5348, 0.1373, 0.2151], ["O", 0.3298, 0.6088, 0.291], ["O", 0.7237, 0.8038, 0.0931], ["O", 0.7248, 0.5878, 0.6031], ["Al", 0.9612, 0.9685, 0.019], ["Ta", 0.6098, 0.4481, 0.0376], ["O", 0.9312, 0.3059, 0.7498], ["Al", 0.7, 0.0359, 0.9346], ["Al", 0.2208, 0.0941, 0.337], ["Ta", 0.1977, 0.1107, 0.0603], ["O", 0.6917, 0.6708, 0.8493], ["Ta", 0.518, 0.1966, 0.8775], ["O", 0.5646, 0.0508, 0.0011], ["O", 0.644, 0.5099, 0.3725], ["O", 0.667, 0.4265, 0.8843], ["Al", 0.6549, 0.9341, 0.4389], ["Al", 0.5358, 0.7543, 0.5296], ["O", 0.5028, 0.4426, 0.583], ["O", 0.4708, 0.5233, 0.023], ["O", 0.0747, 0.5778, 0.7907], ["Al", 0.5021, 0.277, 0.1713], ["Al", 0.9587, 0.6491, 0.3168], ["O", 0.3046, 0.9363, 0.9686], ["Ta", 0.884, 0.3965, 0.6327], ["O", 0.9913, 0.5123, 0.3516], ["N", 0.807, 0.3526, 0.4744], ["O", 0.6876, 0.9104, 0.8529], ["Al", 0.7938, 0.9222, 0.1597], ["N", 0.4064, 0.6708, 0.5456], ["Al", 0.8038, 0.6698, 0.0876], ["O", 0.5115, 0.8909, 0.4757], ["O", 0.4783, 0.7461, 0.9418], ["Al", 0.4714, 0.0333, 0.1163], ["Al", 0.6802, 0.6388, 0.315], ["Al", 0.1623, 0.8779, 0.6245], ["Ta", 0.6891, 0.5348, 0.7616], ["Al", 0.0306, 0.6453, 0.659], ["Al", 0.3747, 0.8242, 0.0305], ["N", 0.087, 0.7216, 0.2502], ["O", 0.3529, 0.1224, 0.0889], ["Al", 0.3423, 0.9658, 0.8256], ["Al", 0.6529, 0.0972, 0.2964], ["Al", 0.1977, 0.6303, 0.1818], ["O", 0.7005, 0.5655, 0.0801], ["O", 0.559, 0.7003, 0.2403], ["O", 0.6044, 0.0807, 0.4401], ["O", 0.6218, 0.7734, 0.6534], ["O", 0.9273, 0.1144, 0.4542], ["O", 0.9392, 0.8908, 0.1564], ["O", 0.9747, 0.2962, 0.2543], ["N", 0.1454, 0.7255, 0.591], ["O", 0.174, 0.1385, 0.475], ["O", 0.3044, 0.7181, 0.1115], ["O", 0.1072, 0.2594, 0.0471], ["O", 0.6728, 0.1545, 0.8484], ["O", 0.3095, 0.464, 0.6779], ["Al", 0.4076, 0.3398, 0.6515], ["O", 0.1619, 0.9644, 0.3047], ["Ta", 0.2838, 0.4488, 0.3061], ["Ta", 0.0472, 0.1406, 0.5622], ["Ta", 0.7971, 0.7464, 0.5634], ["O", 0.3709, 0.0706, 0.3786], ["O", 0.4034, 0.1002, 0.8288], ["O", 0.3941, 0.3399, 0.2573], ["Ta", 0.0655, 0.2843, 0.8727], ["O", 0.2908, 0.5995, 0.8754], ["O", 0.6596, 0.7303, 0.4377], ["O", 0.0509, 0.9866, 0.6249], ["O", 0.4996, 0.2864, 0.0163], ["O", 0.451, 0.8773, 0.7687], ["O", 0.8114, 0.0173, 0.0402], ["O", 0.1013, 0.9847, 0.0861], ["O", 0.1803, 0.1804, 0.2205], ["O", 0.1577, 0.1258, 0.9018], ["Al", 0.0749, 0.4514, 0.4546], ["Al", 0.0814, 0.8748, 0.2198], ["O", 0.9869, 0.4092, 0.9385], ["O", 0.8987, 0.7136, 0.4457], ["Ta", 0.2633, 0.701, 0.4697], ["N", 0.1895, 0.4691, 0.1768], ["Al", 0.9558, 0.5462, 0.888], ["O", 0.9978, 0.5119, 0.5863], ["Al", 0.3728, 0.9287, 0.4275], ["Al", 0.0894, 0.0319, 0.788], ["Ta", 0.882, 0.2459, 0.3698], ["Al", 0.1113, 0.3245, 0.1984], ["N", 0.458, 0.8827, 0.1531], ["O", 0.1683, 0.3528, 0.3657], ["O", 0.2096, 0.5409, 0.454], ["O", 0.5672, 0.2885, 0.4189], ["Al", 0.4313, 0.6061, 0.9077], ["O", 0.273, 0.8868, 0.5271], ["O", 0.0136, 0.3095, 0.5292], ["Ta", 0.6445, 0.4067, 0.488], ["Al", 0.2132, 0.5083, 0.7948], ["O", 0.187, 0.3647, 0.8292]]}, "run_times": ["r²SCAN and HSE06 on the channel's crystal in our DFT code (8 atoms): 8 s on 16 vCPUs (Intel Xeon).", "melt and quench of the insulator on the channel with PET-MAD, 10 runs (288 atoms): 1,236 to 1,869 s each on 16 vCPUs (AMD EPYC).", "r²SCAN relaxation of the stack in our DFT code, 10 runs (384 atoms): 249 to 500 s each on 16 vCPUs (AMD EPYC, Intel Xeon).", "melt, quench and vibrations of the glass with PET-MAD, on its energy's gradient, 6 runs (117 atoms): 4,032 to 4,172 s each on 4 vCPUs (AMD EPYC).", "r²SCAN relaxation of the glass in our DFT code, 6 runs (117 atoms): 102 to 242 s each on 16 vCPUs (AMD EPYC, Intel Xeon).", "levels of the glass in our DFT code, once with HSE06 and twice with dielectric-dependent PBE0, 6 runs (117 atoms): 168 to 383 s each on 16 vCPUs (AMD EPYC, Intel Xeon)."]}